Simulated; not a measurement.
{"formula": "Mg6AgZn2", "space_group": "P-3m1", "property": "optical response and colour of a metal", "method": {"name": "r²SCAN", "program": "dft", "known_error": "In our tests on 21 metals, its reflectance near 633 nm missed the measured one by 4 percentage points in the median, but by 19 to 28 in copper, TiN and AuAl₂, and in an earlier test by 38 in VN."}, "notes": ["The spectrum is that of independent particles, without local fields or spin–orbit coupling. The free electrons' damping isn't calculated, but taken as 0.1 eV. The transitions between bands are smeared by 0.1 eV, and their lifetimes, which would smooth peaks and dips, are left out.", "A reflectance is a flat surface's at normal incidence, and the colour is that of its mirror reflection in daylight. They and ε are means over polarisations. The film is free-standing and has that mean ε, and the sunlight is AM1.5G. The sphere is far smaller than the wavelength, and a value for a range is a mean over photon energy.", "The lowest plasmon is taken as the first energy at which ε₁ rises through zero with an ε₂ under 2, or under 5 if that zero is sharp. The strongest peak of energy loss can lie far higher. Over 8 eV ε₁ often grazes zero, so the plasmon can be many eV wide, and another zero could have counted. Its energy hasn't been tested against measurement."], "values": {"unscreened_plasma_energy_of_free_electrons_eV": 6.76, "least_unscreened_plasma_energy_over_polarisations_eV": 6.24, "polarisation_of_plasmon_and_onset": "across c", "lowest_plasmon_eV": 11.06, "interband_onset_eV": null, "reflectance_percent": {"450 nm": 85, "550 nm": 87, "633 nm": 84, "650 nm": 84}, "permittivity_at_633_nm": {"ε1": -32, "ε2": 19}, "interband_ε2": {"0.5 eV": 90, "0.75 eV": 56, "1 eV": 96, "1.25 eV": 63, "1.5 eV": 33, "2 eV": 18, "3 eV": 5.2, "5 eV": 0.9}, "plasmonic_quality_−ε1/ε2_at_633_nm": 1.7, "colour_CIELAB": {"L*": 94, "a*": -1, "b*": 1, "C*": 2}, "sunlight_absorbed_by_an_opaque_piece_percent": 15, "daylight_through_a_10_nm_film_percent": 18, "width_of_hyperbolic_range_eV": 0.0, "absorption_of_a_small_sphere_in_water_um2_per_um3": {"400 to 700 nm": 6.3, "700 to 1350 nm": 1.5}, "mean_interband_ε2_from_800_to_2500_nm": 66}, "structure": {"cell": {"a": 4.764, "c": 8.724}, "sites": [["Mg", "2c", 0, 0, 0.3143], ["Mg", "2d", "1/3", "2/3", 0.0986], ["Mg", "2d", "1/3", "2/3", 0.4485], ["Ag", "1a", 0, 0, 0], ["Zn", "2d", "1/3", "2/3", 0.7689]], "relaxed_in": "r²SCAN", "starting_structure": "a calculated one from the Alexandria database"}, "ground_state": {"method": "r²SCAN", "program": "dft", "energy_above_hull_meV_per_atom": 66, "magnetic_order": "none"}, "notes_on_the_results": {"notes": ["The free electrons' plasma energy is 6.76 eV (7.0 across c and 6.2 along c). The plasmon is given for light polarised across c, where the crystal conducts best. With the transitions between bands, the lowest plasmon lies at 11.06 eV, where that polarisation's ε₁ rises through zero and ε₂, with the free electrons' part, is 0.41.", "Up to 8 eV, the mean ε₂ of the transitions between bands has a local peak of 102 at 1.1 eV. For light polarised across c, the ε₂ of the transitions between bands is already over 1 at 0.3 eV, the lowest energy that is looked at, so no onset is given. A clear window, in which it stays under 1 just above the plasmon, is looked for only where the plasmon lies under 5 eV.", "At 633 nm, depending on the polarisation, it reflects 83% across c and 86% along c, a contrast of 3 points.", "The absorption of a small sphere of it in water has no strong, clear peak between 0.5 and 5 eV, but rises to 302 μm² per μm³ by 5 eV. The sphere's plasmon needs ε₁ near −3.5 and a small ε₂.", "From 0.91 eV to 0.99 eV, ε₁ is negative for one polarisation and positive for another. But to count as hyperbolic it has to be larger in size than ε₂ in both, and no such range is 0.05 eV wide. Within that stretch it comes nearest at 0.96 eV, where ε is −21 + 85i across c and 4.8 + 102i along c."]}, "run_times": {"this_property": ["r²SCAN single point with independent-particle optics (9 atoms, 405 k-points, 103 bands, k·p interpolation between the k-points): 78 s on 4 vCPUs (AMD EPYC)."]}}